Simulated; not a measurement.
{"property": "capture of carriers at a defect's level", "host": "α-Al₂O₃", "formula": "Al2O3", "space_group": "R-3c", "defect": "Hf on a site of Al next to N on a site of O", "symbol": "Hf_Al–N_O", "level": "(0/-1)", "series": ["Capture at the levels of Hf_Al–N_O in α-Al₂O₃", "Capture at the (0/-1) level of Hf_Al in α-Al₂O₃, alone and with a neighbouring defect", "Capture at the (0/-1) level of N_O in α-Al₂O₃, alone and with a neighbouring defect"], "method": "Every value is calculated by DFT, and not measured, in our plane-wave PAW DFT code. Each is under its method's name: the screened hybrid HSE06; DD-r²SCAN, which is r²SCAN with a share of 1/ε∞ = 0.322 of unscreened exact exchange; the middle-range hybrid HISS; or plain r²SCAN, whose gap is too narrow. The cell has 190 sites, on r²SCAN's lattice, with one mean-value k-point and smooth cutoffs centred on 510 eV (HSE06 and HISS) and 540 eV (DD-r²SCAN and r²SCAN). Each charge's start came from a search of many sites, shapes and spins in r²SCAN and HSE06, on an earlier build. HSE06 relaxed those starts. To find two states that a downhill path joins, one charge's structure is then given the other charge and relaxed. Each method relaxed both states at those spins, and followed each along the line through the minima, with closed shells kept unpolarised. Lower electronic states were searched for at both minima's structures, and not at the other points. The points take a looser SCF tolerance than the default, which moved a test's energy by under 0.2 meV. Where the carrier leaves its orbital on the defect, the difference of the two curves is extended as a straight line. Levels have Kumagai and Oba's correction (Phys. Rev. B 89, 195205), and count from that method's own band edges. The ions beyond the cell are added, as a second vibration that a point charge displaces, to the relaxation energies, Huang–Rhys factors, light, barriers and cross-sections. Cross-sections follow Alkauskas, Yan and Van de Walle (Phys. Rev. B 90, 075202), on each method's anharmonic curves. All take HSE06's electron–phonon coupling with the bands within 26 meV of the edge, uncorrected for the cell's charge, and a point charge's Sommerfeld factor at HSE06's harmonic mean mass. That analysis is by our own code. There is no spin–orbit coupling, dispersion term, vibrational entropy or narrowing of the gap by vibrations.", "lab_check": {"result": "This kind missed most of the marks that were set before it was compared with measurements. Only its levels passed. The figures are HSE06's, mostly for Si, Ge and GaN, and no gate oxide or silicon nitride was checked.", "levels": "Passed in HSE06 and DD-r²SCAN, and missed in the other two. 55 of 57 were found, and missed by 0.13 eV on average (10% of the gap), and by up to 0.67. DD-r²SCAN's missed by 0.13, HISS's by 0.18 and r²SCAN's by 0.28. Differences within a host missed by 0.14 eV, which is 90% of their mean size, though those over 0.2 eV had the right sign in 93% of pairs. The only three in oxides (Ga₂O₃ and ZnO) were all about 0.4 eV too shallow (34 to 71% of their depth). HSE06's gaps of GaN and AlN are 8% too narrow, and the other hybrids' 5 to 16% too wide. Oxides' gaps may be further off.", "relaxation_energies": "Missed. 20 were too large by 0.17 eV on average (53% of the measured mean), as an offset and not a factor, and the other hybrids' were larger still. In GaN about 0.07 eV of that comes from how the measured ones are defined. Changes within a host were good to 28%, and those over 0.1 eV had the right sign in 96% of pairs. Ten phonon energies were 37% too low, largely as they leave out the ions beyond the cell.", "light": "Missed. All 16 energies were too low, by 0.45 eV on average (17%; DD-r²SCAN's missed by 12% and HISS's by 11%) and by up to 1.3 in ZnO, though changes over 0.2 eV within a host all had the right sign. Ten widths in GaN were within 11% on average, but their order was unreliable.", "cross_sections": "Missed badly. 30 of 44 got a value. The 16 that release under three times their relaxation energy were off by a median factor of 10, and by up to 10⁵. The other 14 were off by a median factor of about 6,000, and by up to 10¹⁰ or more, nearly all too low, as were all 7 at attractive centres.", "barriers": "Missed. The cross-sections' own had a value for only 11, which missed by 0.02 eV on average, or as much as their size. Of the 16 classical barriers on the curves, 8 were under 0.1 eV, and the rest were 0.12 to 2.3 eV. So a high barrier or a small cross-section here doesn't show that the real capture is slow."}, "known_error": "A random sample, of 69 levels of 25 defects, was repeated in HSE06 in a cell about twice as large, at one k-point. In gaps over 2 eV the levels moved by 0.3% of the gap on average, the relaxation energies by 1.5% of their mean and the barriers by 5% of theirs. In narrower gaps those were 1.3%, 7% and 27%, the last mostly in a few cases. Cross-sections typically moved under twofold, but at worst by over 10⁵ (in Ge). By the later, fuller set of those repeats, about one in nine distances between the minima, and one in seven Huang–Rhys factors, moved by 10% or more. Searching 26 crossings in all coordinates changed their barriers by about 20% of their mean, and lowered 5 by over 0.1 eV. In a small cell, VASP's HSE06 repeated 172 sums of the two relaxation energies to 0.3% of their mean in the wider gaps, and to 0.5% in the narrower. In one more it ended in another electronic state, and was 55% higher. A barrier that rests on an extended curve is rough. Searching 61 defects again, with three times the random moves, found a lower state at 7 of their 183 stable charges (4%).", "definitions": "Q is the mass-weighted distance along the straight line from the higher charge's minimum (x = 0) to the lower's (x = 1). A charge's relaxation energy is its energy at the other's structure above its own minimum. Its phonon energy is from the cell's curvature along Q about that minimum, and its Huang–Rhys factor counts the phonons in its relaxation. A barrier on the curves is the least classical energy at which the two states meet, with the carrier at its band's edge. Tunnelling or a crossing off the line can make a real activation energy far lower, and a repulsive centre's field adds to it. Marcus's is (released − λ)²/4λ, for the mean relaxation energy λ, where the two are within twofold. A capture is inverted if it releases more than the final charge's relaxation energy. Light's energies are vertical ones, between the level and that band's edge. They're given where they lie in the gap and both charges keep the carrier on the defect, and don't show that it glows. A width is at half height, for a Gaussian. It takes one vibration along the line for all those in the cell, and so is narrower than they would give wherever soft and stiff ones both take part. A cross-section is for direct capture by many phonons alone, into one final structure, and is the coefficient over √(3kT/m), with the density-of-states mass. It leaves out capture through excited or hydrogen-like states, other vibrations, Auger capture and light, so a real one can be far larger. The carrier is taken to be in its band, though many oxides trap holes by themselves. A host's atom between the sites, with an empty site beside it, has sometimes just swung aside by about 1 Å, with its bonds whole. A small v is a vacancy.", "band_gap_eV": {"HSE06": 8.11, "DD-r²SCAN": 10.15, "HISS": 9.45, "r²SCAN": 7.15}, "level_above_valence_band_eV": {"HSE06": 7.46, "DD-r²SCAN": 8.51, "HISS": 8.12, "r²SCAN": 6.69}, "distance_between_the_minima_u½Å": {"HSE06": 1.28, "DD-r²SCAN": 1.31, "HISS": 1.28, "r²SCAN": 1.34}, "longest_move_of_an_atom_Å": {"HSE06": 0.11, "DD-r²SCAN": 0.11, "HISS": 0.11, "r²SCAN": 0.12}, "part_of_each_relaxation_energy_from_ions_beyond_the_cell_eV": 0.39, "states": [{"charge": 0, "net_spin_μB": 0, "structure_in_HSE06": "One N lies on a 4-fold site of O, with 3 Al at 1.84 to 1.94 Å and 1 Hf at 2.01 Å. One Hf lies on a 6-fold site of Al, with 5 O at 1.98 to 2.14 Å and 1 N at 2.01 Å. Those two atoms are 2.01 Å apart.", "relaxation_energy_eV": {"HSE06": 1.13, "DD-r²SCAN": 1.19, "HISS": 1.19, "r²SCAN": 1.12}, "phonon_energy_meV": {"HSE06": 63, "DD-r²SCAN": 63, "HISS": 64, "r²SCAN": 59}, "Huang_Rhys_factor": {"HSE06": 15.0, "DD-r²SCAN": 16.0, "HISS": 16.0, "r²SCAN": 16.0}}, {"charge": -1, "net_spin_μB": 1, "structure_in_HSE06": "One N lies on a 4-fold site of O, with 3 Al at 1.82 to 1.92 Å and 1 Hf at 2.05 Å. One Hf lies on a 6-fold site of Al, with 1 N at 2.05 Å and 5 O at 2.06 to 2.21 Å. Those two atoms are 2.05 Å apart.", "relaxation_is_a_rough_one_from_an_extended_curve_in": "r²SCAN", "relaxation_energy_eV": {"HSE06": 1.13, "DD-r²SCAN": 1.2, "HISS": 1.19, "r²SCAN": 1.07}, "phonon_energy_meV": {"HSE06": 61, "DD-r²SCAN": 62, "HISS": 63, "r²SCAN": 58}, "Huang_Rhys_factor": {"HSE06": 16.0, "DD-r²SCAN": 17.0, "HISS": 16.0, "r²SCAN": 15.0}}], "electron_capture": {"reaction": "Hf_Al–N_O(0) + e⁻ → Hf_Al–N_O(-1)", "centre": "neutral", "energy_released_eV": {"HSE06": 0.65, "DD-r²SCAN": 1.64, "HISS": 1.32, "r²SCAN": 0.46}, "barrier_on_the_curves_eV": {"HSE06": 0.05, "DD-r²SCAN": 0.04, "HISS": 0.0, "r²SCAN": 0.09}, "Marcus's_barrier_eV": {"HSE06": 0.05, "DD-r²SCAN": 0.04, "HISS": 0.0, "r²SCAN": 0.09}, "emitted_light_eV": {"DD-r²SCAN": 0.44, "HISS": 0.13}, "absorbed_light_that_frees_the_carrier_eV": {"HSE06": 1.78, "DD-r²SCAN": 2.83, "HISS": 2.51, "r²SCAN": 1.58}, "direct_multiphonon_cross_section_at_300_K_cm²": {"HSE06": 1.7e-15, "DD-r²SCAN": 4e-15, "HISS": 7.6e-15, "r²SCAN": 5.4e-16}, "its_range_among_the_hybrids_in_decades": 0.7, "in_HSE06": {"coupling_eV_per_u½Å": 0.068, "coupling_taken_at": "Hf_Al–N_O(-1)", "Sommerfeld_factor_at_300_K": 1.0, "coefficient_at_300_K_cm³_per_s": 3.3e-08, "cross_section_cm²": {"150 K": 2.3e-15, "450 K": 1.5e-15}, "its_activation_energy_near_300_K_eV": -0.01}}, "hole_capture": {"reaction": "Hf_Al–N_O(-1) + h⁺ → Hf_Al–N_O(0)", "centre": "attractive", "energy_released_eV": {"HSE06": 7.46, "DD-r²SCAN": 8.51, "HISS": 8.12, "r²SCAN": 6.69}, "barrier_on_the_curves_eV": {"HSE06": "over 2.5", "DD-r²SCAN": "over 2.5", "HISS": "over 2.5", "r²SCAN": "over 2.5"}, "Marcus's_barrier_eV": {"HSE06": "over 2.5", "DD-r²SCAN": "over 2.5", "HISS": "over 2.5", "r²SCAN": "over 2.5"}, "emitted_light_eV": {"HSE06": 6.33, "DD-r²SCAN": 7.31, "HISS": 6.93, "r²SCAN": 5.57}, "its_width_at_0_K_eV": {"HSE06": 0.7, "DD-r²SCAN": 0.71, "HISS": 0.71, "r²SCAN": 0.68}, "absorbed_light_that_frees_the_carrier_eV": {"DD-r²SCAN": 9.71, "HISS": 9.31}, "doubts_on_the_cross_section": "In HSE06 the capture releases over three times its relaxation energy, where one vibration gives far too little, and other routes usually take over. An attractive centre often captures much faster through its hydrogen-like states.", "direct_multiphonon_cross_section_at_300_K_cm²": {"HSE06": "under 1e-24", "DD-r²SCAN": "under 1e-24", "HISS": "under 1e-24", "r²SCAN": "under 1e-24"}, "in_HSE06": {"coupling_eV_per_u½Å": 0.01, "coupling_taken_at": "Hf_Al–N_O(0)", "Sommerfeld_factor_at_300_K": 15.0}}, "agreement_between_methods": {"the_level_lies": {"in the gap's upper half": "HSE06, DD-r²SCAN, HISS and r²SCAN"}, "the_lower_barrier_on_the_curves_is": {"the electron's": "HSE06, DD-r²SCAN, HISS and r²SCAN"}, "the_electron's_capture_is": {"not inverted": "HSE06 and r²SCAN", "inverted": "DD-r²SCAN and HISS"}, "the_hole's_capture_is": {"inverted": "HSE06, DD-r²SCAN, HISS and r²SCAN"}, "range_of_λ_among_the_hybrids_as_percent_of_its_mean": 6}, "atoms_in_HSE06": {"orbital_that_takes_the_carrier": "By Löwdin's projections at x = 0.5 and one k-point, which can make like atoms differ, it has 80% on Hf1 (mostly d), and 1% on the half of the atoms that is furthest from the defect.", "bonds_and_near_distances_that_change_most_Å_from_0_to_-1": ["O1–Hf1 1.980 → 2.082", "Al2–O1 2.084 → 1.992", "O2–Hf1 1.995 → 2.076", "Al4–O2 2.016 → 1.938", "O4–Hf1 2.136 → 2.213", "Al5–O2 1.895 → 1.842"], "columns": "atom | place at x = 0, in Å from the defect's middle | move to x = 1, in Å | moments at x = 0 and 1, in μB | Bader charges likewise", "nearest_atoms": ["N1 | -0.36 -0.60 -0.72 | 0.00 0.00 0.00 | 0.00 0.00 | -2.21 -2.26", "Hf1 | 0.36 0.60 0.72 | 0.05 0.02 0.02 | 0.00 0.64 | 2.66 2.14", "Al1 | 0.40 -2.09 -1.49 | 0.00 0.02 0.01 | 0.00 0.00 | 2.57 2.57", "Al2 | -2.03 -0.76 0.11 | 0.03 0.03 0.02 | 0.00 0.01 | 2.57 2.57", "Al3 | 0.40 0.61 -2.04 | 0.00 0.02 0.05 | 0.00 0.01 | 2.57 2.57", "O1 | -1.42 0.58 1.59 | -0.08 -0.02 -0.01 | 0.00 0.05 | -1.61 -1.67", "O2 | 1.44 -0.86 1.57 | 0.08 -0.08 0.00 | 0.00 0.05 | -1.62 -1.68", "O3 | 1.23 2.29 1.53 | 0.01 0.04 0.01 | 0.00 0.01 | -1.64 -1.65", "O4 | -0.30 2.04 -0.70 | -0.04 0.04 -0.04 | 0.00 0.03 | -1.65 -1.68", "O5 | 1.98 0.64 -0.69 | 0.05 -0.02 -0.04 | 0.00 0.03 | -1.65 -1.68", "Al4 | 2.88 -0.76 0.16 | -0.03 0.00 0.01 | 0.00 0.02 | 2.58 2.59", "Al5 | 2.82 -0.75 2.85 | 0.00 -0.02 -0.01 | 0.00 0.01 | 2.59 2.59"]}, "curves_in_HSE06": {"columns": "x | Q in u½Å | the cell's energy in eV above its own minimum, of Hf_Al–N_O(0) | of Hf_Al–N_O(-1). Brackets mark a point that the curve leaves out, as one charge's electrons are changing their state there or before it, and a dash one that wasn't obtained.", "points": ["-1.80 | -2.30 | 2.606 | –", "-1.33 | -1.70 | 1.406 | –", "-0.88 | -1.12 | 0.606 | –", "-0.43 | -0.55 | 0.144 | (1.275)", "0.00 | 0.00 | 0.000 | 0.731", "0.25 | 0.32 | 0.047 | 0.414", "0.50 | 0.64 | 0.188 | 0.184", "0.75 | 0.96 | 0.419 | 0.046", "1.00 | 1.28 | 0.740 | 0.000", "1.44 | 1.84 | 1.508 | 0.138", "1.91 | 2.45 | 2.635 | 0.596", "2.40 | 3.07 | 4.100 | 1.395", "2.93 | 3.74 | 5.976 | 2.594"]}, "host_crystal": {"primitive_cell_Å": ["-4.7596 0.0000 0.0000", "2.3798 -4.1219 0.0000", "-2.3798 1.3740 4.3321"], "supercell_matrix": [[-2, -3, -1], [0, 2, -1], [3, 0, -1]], "nearest_image_Å": 12.7, "means_over_directions_in_r²SCAN": {"optical_permittivity": 3.1, "static_permittivity": 10.1, "mean_longitudinal_optical_phonon_meV": 108}, "masses_of_one_band_and_valley_in_HSE06": {"electron": {"density_of_states": 0.38, "harmonic_mean": 0.38}, "hole": {"density_of_states": 2.1, "harmonic_mean": 0.9}}}, "run_times": ["HSE06 relaxation and search for lower electronic states in our DFT code, 3 runs (190 atoms): 20 to 35 s each on one H100.", "HSE06 in our DFT code: both charges' relaxations, the points of both curves, and the searches for lower electronic states (190 atoms): 170 s on one H100.", "HSE06 relaxation of the perfect supercell, and band edges in the primitive cell, in our DFT code (190 atoms): 22 s on one H200.", "HSE06 electron–phonon couplings with the band edges in our DFT code (190 atoms): 123 s on one H100.", "DD-r²SCAN in our DFT code: both charges' relaxations, the points of both curves, and the searches for lower electronic states (190 atoms): 241 s on one H100.", "DD-r²SCAN relaxation of the perfect supercell, and band edges in the primitive cell, in our DFT code (190 atoms): 14 s on one H200.", "HISS in our DFT code: both charges' relaxations, the points of both curves, and the searches for lower electronic states (190 atoms): 248 s on one H100.", "HISS relaxation of the perfect supercell, and band edges in the primitive cell, in our DFT code (190 atoms): 28 s on one H200.", "r²SCAN in our DFT code: both charges' relaxations, the points of both curves, and the searches for lower electronic states (190 atoms): 919 s on 32 vCPUs (AMD EPYC 9755).", "r²SCAN relaxation of the perfect supercell, and band edges in the primitive cell, in our DFT code (190 atoms): 12 s on 32 vCPUs (AMD EPYC)."]}